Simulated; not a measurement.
{"formula": "LaRh2Sn", "space_group": "R-3m", "property": "plasma frequency and Fermi velocity", "method": {"name": "r²SCAN", "program": "The DFT code and BoltzTraP2 26.3.1", "known_error": "In our tests on 28 metals, its plasma frequencies missed the measured ones by 13% in the median and were mostly too high, most of all in the magnets Fe and FeSn, at 1.7 and 2.6 times the measured."}, "notes": ["BoltzTraP2 interpolated the bands from 4613 irreducible k-points. The sums over the Fermi surface are at 300 K, without spin–orbit coupling. The plasma frequency is Drude's, unscreened. All electrons are taken to have one mean free path λ, which isn't calculated. Correlations that make electrons heavier are left out."], "values": {"plasma_frequency_eV": 4.12, "rms_fermi_velocity_1e5_m_per_s": 5.54, "resistivity_times_mean_free_path_1e-16_ohm_m2": 17.2, "lowest_plasma_frequency_eV": 3.33, "highest_plasma_frequency_eV": 4.46, "resistivity_times_mean_free_path_along_best_axis_1e-16_ohm_m2": 14.8, "resistivity_times_mean_free_path_along_worst_axis_1e-16_ohm_m2": 25.3}, "structure": {"cell": {"a": 4.553, "c": 14.427}, "sites": [["La", "3a", 0, 0, 0], ["Rh", "6c", 0, 0, 0.2049], ["Sn", "3b", 0, 0, 0.5]], "relaxed_in": "r²SCAN", "starting_structure": "a calculated one from the Alexandria database"}, "ground_state": {"method": "r²SCAN", "program": "dft", "energy_above_hull_meV_per_atom": 49, "magnetic_order": "none"}, "notes_on_the_results": {"notes": ["The plasma frequency is 4.46 eV in the ab plane and 3.33 along c, with a root mean square of 4.12. On their own k-mesh, these sums have 0.46 states per eV and atom at the Fermi level.", "The resistivity times λ is 14.8 × 10⁻¹⁶ Ω m² in the ab plane and 25.3 along c, with a harmonic mean of 17.2.", "The remaining notes are on the crystal's structure and ground state.", "Another structure of this formula, one from Alexandria in space group P6_3/mmc, lies 10 meV per atom below the crystal."]}, "run_times": {"this_property": ["r²SCAN single point with band energies, 6 runs (4 atoms, 675 k-points): from 7 s (bands at 94 k-points) to 23 s (bands at 320 k-points) on 4 vCPUs, summing to 1.8 min.", "r²SCAN single point with band energies, 4 runs (4 atoms, 675 k-points): from 7 s (bands at 1,744 k-points) to 15 s (bands at 2,306 k-points) on 16 vCPUs, summing to 41 s.", "BoltzTraP2, band interpolation and Boltzmann transport, 4 runs (4 atoms, 3 bands): from 8 s (94 irreducible k-points) to 21 s (1,744 irreducible k-points) on 4 vCPUs (AMD EPYC), summing to 47 s.", "BoltzTraP2, band interpolation and Boltzmann transport (4 atoms, 3 bands, 4,613 irreducible k-points): 2.8 min on 32 vCPUs (AMD EPYC).", "Together these used 1.8 vCPU-hours."]}}